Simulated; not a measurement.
{"material": "amorphous SiO₂/largely crystalline HfO₂ with an oxide layer of 50% Be and 50% Ge", "family": "dipole layers between amorphous silica and largely crystalline hafnia", "design": {"dopant": "Be", "codopant": "Ge", "share": 50}, "added_cations_1e14_per_cm2": {"Be": 3.63, "Ge": 3.63}, "method": "Learned potentials made this structure. NEP89 quenched the two films, and PET-MAD relaxed them, and then, with every mass set to 25 u, melted the middle of the stack at 5000 K, held it at 3200 K for 4.5 ps, cooled it to 1400 K in 9 ps and then to 100 K, and relaxed it. r²SCAN at 500 eV (PAW, Γ point, dipole correction) then relaxed it for up to 12 steps, towards 0.12 eV/Å. Atoms tagged 0 stayed where the potentials put them, and those tagged 2 moved as one body. The undoped stacks' and crystalline oxides' values were calculated beforehand in the DFT code, with the same PAW files. A threshold shift is the vacuum step of a blank, which is the same stack with a layer of HfO₂, less this stack's.", "check_against_measurements": "This method missed its check: for six elements, differences between mean shifts were 0.32 V off, where 0.25 was allowed and predicting no change gives 0.44. That supports a large change's direction, and not its size. The other quantities are unchecked. No measured shift was compared for Be. No measured shift was compared for Ge.", "limits": "There is no silicon channel, gate metal or fixed charge, and the layer was put at the interface by hand. The potentials have no explicit long-range electrostatics. PET-MAD's energies favour large dipoles more than r²SCAN's do, so it probably exaggerates differences between layers. The slab's free faces can set its gap. The melt's height is fixed by an assumed volume for each oxide, which the added thickness mostly repeats.", "note": "This is one small glass. Its step scatters from glass to glass by 0.6 to 1.2 V, depending on the layer, so only the mean of many is a prediction. A state's shares are as the DFT code divides it among the atoms, and another division would give other shares.", "zero_of_the_shifts": "The blank only adds HfO₂ to HfO₂, which should shift nothing, yet its vacuum step lies 0.26 ± 0.05 V from that of the stack with no layer, for an unknown cause. So the zero of these shifts is unsure by about that much, and those from the blank were mostly more negative than the measured ones.", "threshold_shift_of_all_cells_V": {"mean": 0.158, "standard_error": 0.072, "cells": 126, "mean_from_the_stack_with_no_layer": 0.423}, "r2SCAN": {"vacuum_step_hafnia_less_silica_eV": -0.838, "slab_gap_eV": 3.847, "highest_filled_state_shares": {"O": 0.95, "Si": 0.0, "Hf": 0.04, "Be": 0.0, "Ge": 0.0}, "lowest_empty_state_shares": {"O": 0.56, "Si": 0.1, "Hf": 0.03, "Be": 0.01, "Ge": 0.31}, "threshold_shift_V": -1.023, "largest_force_left_eV_per_angstrom": 0.082, "dopants": {"Be": {"effective_coordination_number": 3.23, "oxygen_bond_angstrom": 1.589, "share_of_its_oxygens_on_Si": 0.58, "share_of_its_oxygens_on_Hf": 0.42}, "Ge": {"effective_coordination_number": 4.19, "oxygen_bond_angstrom": 1.786, "share_of_its_oxygens_on_Si": 0.38, "share_of_its_oxygens_on_Hf": 0.56}}, "Si_O_Si_bridges": 39, "oxygens_on_one_Si": 18, "O_O_bonds": 0}, "structure_from_the_learned_potentials": {"cell_angstrom": [10.5, 10.5, 28.0], "elements": "O O O O Si O Si O O O O O Si O O Si Si Si O Si Si O O O Si O Si O O Si O O O Si O O O O O Si Si O O Si O O O O O Si Si O O O O O O Si Si O Si O O O Si Si O O Si O O Si O Hf Hf O O O O O O O O O O O O Hf O O Hf Hf O O O Hf Hf O O Hf O Hf Hf O Hf Hf Hf Hf O O Hf O Hf O O O O O O O O O O Hf O O O O Hf Hf Hf Hf O O O O Hf O Hf O O Hf O O O O O Be O O O Be Be O O O Be Ge Ge Ge O Ge O O", "tags": "01001111001000010100011011110001001000001110110010001011111100011010110121211222221112211222122211121112112111222212111121112122211212222221211111111111111111111111", "positions_angstrom": [[7.958, 3.794, 7.572], [6.28, 8.539, 9.85], [5.118, 6.359, 5.271], [9.864, 5.05, 6.021], [3.053, 9.332, 9.597], [0.506, 3.05, 9.452], [0.556, 3.36, 13.991], [3.417, 1.379, 12.483], [9.252, 0.925, 7.723], [0.346, 1.408, 5.59], [9.03, 2.787, 10.922], [6.62, 9.999, 7.585], [1.799, 3.466, 8.534], [5.679, 4.941, 7.36], [5.818, 0.955, 5.412], [0.713, 6.554, 11.489], [1.825, 1.175, 6.267], [2.162, 0.613, 11.923], [1.164, 7.209, 6.478], [4.845, 2.131, 5.963], [5.746, 4.946, 5.728], [6.584, 3.476, 9.682], [7.604, 4.226, 12.153], [1.703, 10.051, 6.273], [10.433, 1.968, 10.463], [4.443, 7.27, 16.878], [7.027, 7.935, 11.117], [4.244, 3.882, 12.136], [5.318, 7.782, 7.601], [0.31, 5.913, 7.052], [3.46, 8.271, 5.926], [6.671, 1.72, 11.789], [8.858, 8.914, 8.752], [5.643, 9.071, 8.534], [3.495, 8.157, 10.598], [2.117, 8.838, 8.352], [7.311, 4.863, 5.263], [4.976, 3.59, 5.211], [1.847, 2.175, 7.555], [2.095, 8.552, 6.753], [9.468, 7.516, 9.371], [1.687, 9.914, 12.912], [7.797, 0.415, 10.062], [9.296, 1.217, 6.093], [0.475, 1.761, 14.333], [6.048, 6.931, 11.88], [4.357, 10.012, 8.852], [9.771, 6.56, 8.078], [8.33, 7.156, 10.505], [6.4, 3.652, 8.044], [5.002, 7.804, 6.001], [8.697, 2.614, 5.517], [0.356, 7.541, 10.234], [8.28, 0.032, 5.544], [10.246, 0.46, 9.919], [8.707, 1.138, 15.716], [2.907, 3.756, 9.699], [8.98, 0.002, 9.017], [7.608, 0.346, 11.698], [0.69, 7.468, 12.836], [6.719, 10.214, 5.948], [3.318, 1.574, 5.69], [5.481, 2.404, 7.473], [8.794, 0.738, 12.756], [4.198, 1.714, 15.818], [8.514, 4.124, 6.075], [2.372, 0.019, 10.435], [6.064, 8.851, 5.323], [7.332, 3.039, 11.058], [7.285, 9.291, 12.034], [1.253, 4.799, 7.785], [0.992, 8.757, 13.788], [6.268, 2.49, 20.965], [9.035, 9.519, 18.69], [7.733, 2.488, 22.358], [10.286, 6.244, 17.073], [10.019, 4.511, 18.965], [1.015, 5.991, 20.968], [1.015, 9.495, 20.965], [1.018, 2.494, 20.975], [8.991, 9.504, 20.767], [3.779, 7.744, 22.724], [5.312, 1.872, 17.022], [4.128, 2.881, 14.634], [2.361, 5.827, 16.773], [6.585, 4.236, 22.787], [3.742, 9.505, 20.768], [1.282, 0.688, 17.538], [2.418, 7.61, 18.689], [3.777, 4.242, 22.735], [5.155, 7.739, 21.258], [7.737, 5.988, 22.357], [4.198, 8.644, 13.396], [1.34, 7.743, 22.777], [8.993, 2.492, 20.776], [5.149, 0.741, 21.257], [4.126, 7.155, 12.22], [7.624, 3.55, 17.466], [0.049, 9.45, 17.256], [10.399, 0.744, 21.26], [2.849, 2.007, 16.747], [4.311, 8.853, 15.323], [3.774, 9.334, 18.699], [6.59, 7.739, 22.783], [3.803, 5.949, 18.461], [3.26, 4.762, 15.171], [7.738, 9.492, 22.354], [3.874, 2.514, 18.669], [10.108, 0.784, 18.937], [2.465, 0.759, 19.027], [2.487, 5.991, 22.354], [6.264, 9.49, 20.968], [2.486, 2.492, 22.362], [9.025, 4.243, 22.731], [7.579, 0.448, 18.181], [1.333, 0.741, 22.786], [4.761, 4.642, 16.605], [2.624, 9.582, 17.005], [4.998, 7.632, 19.181], [4.918, 4.232, 19.145], [9.024, 0.74, 22.732], [7.025, 6.044, 17.335], [2.435, 4.09, 18.593], [8.887, 6.184, 18.576], [6.582, 0.741, 22.783], [7.691, 8.109, 18.169], [3.775, 0.744, 22.731], [1.337, 4.245, 22.789], [10.402, 7.744, 21.255], [8.748, 1.961, 17.537], [1.285, 7.799, 17.034], [10.401, 4.24, 21.263], [10.046, 7.733, 19.161], [8.992, 5.994, 20.771], [9.029, 7.745, 22.724], [3.745, 5.988, 20.771], [2.486, 9.495, 22.352], [3.742, 2.496, 20.776], [5.149, 4.237, 21.262], [10.156, 9.477, 14.425], [6.266, 5.987, 20.972], [0.852, 4.404, 17.431], [4.989, 0.746, 19.176], [1.724, 3.832, 12.935], [3.67, 6.043, 13.886], [6.241, 8.259, 15.45], [0.942, 1.724, 11.696], [5.972, 0.507, 17.904], [7.011, 4.361, 14.854], [0.205, 2.474, 17.163], [1.846, 8.171, 15.063], [7.931, 4.132, 13.719], [9.288, 4.263, 11.959], [2.299, 5.944, 11.384], [4.308, 0.31, 15.108], [1.203, 4.131, 15.299], [4.072, 2.601, 13.024], [6.541, 4.543, 16.489], [6.204, 7.831, 17.169], [2.71, 4.185, 11.44], [10.258, 5.294, 11.461], [9.601, 0.635, 14.302], [9.548, 3.861, 13.566], [5.38, 9.572, 17.432]]}, "structure_after_r2SCAN": {"cell_angstrom": [10.5, 10.5, 28.0], "elements": "O O O O Si O Si O O O O O Si O O Si Si Si O Si Si O O O Si O Si O O Si O O O Si O O O O O Si Si O O Si O O O O O Si Si O O O O O O Si Si O Si O O O Si Si O O Si O O Si O Hf Hf O O O O O O O O O O O O Hf O O Hf Hf O O O Hf Hf O O Hf O Hf Hf O Hf Hf Hf Hf O O Hf O Hf O O O O O O O O O O Hf O O O O Hf Hf Hf Hf O O O O Hf O Hf O O Hf O O O O O Be O O O Be Be O O O Be Ge Ge Ge O Ge O O", "tags": "01001111001000010100011011110001001000001110110010001011111100011010110121211222221112211222122211121112112111222212111121112122211212222221211111111111111111111111", "positions_angstrom": [[7.958, 3.794, 7.572], [6.3, 8.543, 9.843], [5.118, 6.359, 5.271], [9.864, 5.05, 6.021], [3.051, 9.342, 9.578], [0.514, 3.049, 9.447], [0.598, 3.351, 13.885], [3.424, 1.49, 12.333], [9.252, 0.925, 7.723], [0.346, 1.408, 5.59], [9.018, 2.797, 10.853], [6.62, 9.999, 7.585], [1.799, 3.466, 8.534], [5.679, 4.941, 7.36], [5.818, 0.955, 5.412], [0.728, 6.569, 11.42], [1.825, 1.175, 6.267], [2.172, 0.662, 11.861], [1.164, 7.209, 6.478], [4.845, 2.131, 5.963], [5.746, 4.946, 5.728], [6.566, 3.5, 9.672], [7.632, 4.259, 12.093], [1.703, 10.051, 6.273], [10.416, 1.962, 10.437], [4.467, 7.345, 16.66], [7.058, 7.953, 11.112], [4.297, 3.99, 12.024], [5.318, 7.782, 7.601], [0.31, 5.913, 7.052], [3.46, 8.271, 5.926], [6.657, 1.748, 11.762], [8.858, 8.914, 8.752], [5.643, 9.071, 8.534], [3.502, 8.136, 10.52], [2.117, 8.838, 8.352], [7.311, 4.863, 5.263], [4.976, 3.59, 5.211], [1.847, 2.175, 7.555], [2.095, 8.552, 6.753], [9.477, 7.524, 9.36], [1.724, 9.969, 12.861], [7.777, 0.439, 10.035], [9.296, 1.217, 6.093], [0.527, 1.763, 14.279], [6.097, 6.927, 11.863], [4.357, 10.012, 8.852], [9.771, 6.56, 8.078], [8.361, 7.172, 10.509], [6.4, 3.652, 8.044], [5.002, 7.804, 6.001], [8.697, 2.614, 5.517], [0.384, 7.571, 10.177], [8.28, 0.032, 5.544], [10.228, 0.448, 9.917], [8.746, 1.217, 15.658], [2.936, 3.75, 9.652], [8.963, 0.002, 9.01], [7.606, 0.377, 11.675], [0.678, 7.503, 12.746], [6.719, 10.214, 5.948], [3.318, 1.574, 5.69], [5.481, 2.404, 7.473], [8.794, 0.806, 12.709], [4.279, 1.77, 15.602], [8.514, 4.124, 6.075], [2.354, 0.034, 10.386], [6.064, 8.851, 5.323], [7.331, 3.059, 11.03], [7.318, 9.318, 12.012], [1.253, 4.799, 7.785], [0.985, 8.799, 13.678], [6.289, 2.566, 20.72], [9.066, 9.589, 18.45], [7.754, 2.564, 22.113], [10.291, 6.291, 16.858], [10.027, 4.572, 18.762], [1.036, 6.067, 20.723], [1.036, 9.571, 20.72], [1.039, 2.57, 20.73], [9.012, 9.58, 20.522], [3.8, 7.82, 22.479], [5.403, 1.956, 16.787], [4.205, 2.959, 14.453], [2.381, 5.905, 16.609], [6.606, 4.312, 22.542], [3.763, 9.581, 20.524], [1.328, 0.767, 17.306], [2.462, 7.712, 18.495], [3.798, 4.318, 22.49], [5.176, 7.815, 21.013], [7.759, 6.064, 22.112], [4.198, 8.703, 13.194], [1.361, 7.819, 22.532], [9.014, 2.568, 20.531], [5.17, 0.817, 21.012], [4.164, 7.149, 12.119], [7.655, 3.665, 17.408], [0.1, 9.542, 17.046], [10.42, 0.82, 21.015], [2.922, 2.06, 16.518], [4.314, 8.919, 15.118], [3.819, 9.431, 18.457], [6.612, 7.815, 22.538], [3.842, 6.039, 18.248], [3.271, 4.805, 15.03], [7.759, 9.568, 22.109], [3.926, 2.6, 18.435], [10.156, 0.844, 18.748], [2.501, 0.831, 18.794], [2.508, 6.067, 22.109], [6.286, 9.566, 20.723], [2.507, 2.568, 22.117], [9.046, 4.319, 22.486], [7.613, 0.543, 18.028], [1.355, 0.817, 22.541], [4.77, 4.701, 16.441], [2.68, 9.659, 16.774], [5.047, 7.709, 18.942], [4.97, 4.31, 18.916], [9.046, 0.816, 22.487], [7.024, 6.122, 17.132], [2.478, 4.137, 18.382], [8.89, 6.249, 18.341], [6.603, 0.817, 22.538], [7.744, 8.189, 17.894], [3.797, 0.82, 22.486], [1.358, 4.321, 22.544], [10.424, 7.82, 21.01], [8.802, 2.079, 17.491], [1.277, 7.85, 16.888], [10.422, 4.316, 21.018], [10.086, 7.797, 18.906], [9.013, 6.07, 20.526], [9.051, 7.821, 22.479], [3.766, 6.065, 20.526], [2.508, 9.572, 22.107], [3.764, 2.572, 20.531], [5.171, 4.313, 21.017], [10.13, 9.5, 14.284], [6.287, 6.063, 20.727], [0.88, 4.473, 17.265], [5.024, 0.823, 18.931], [1.763, 3.833, 12.833], [3.654, 6.134, 13.802], [6.251, 8.317, 15.201], [0.908, 1.727, 11.679], [6.03, 0.59, 17.681], [7.062, 4.347, 14.764], [0.245, 2.556, 17.016], [1.852, 8.213, 14.928], [7.988, 4.141, 13.642], [9.308, 4.272, 11.872], [2.304, 5.966, 11.303], [4.389, 0.377, 14.877], [1.225, 4.17, 15.163], [4.149, 2.68, 12.872], [6.549, 4.572, 16.377], [6.232, 7.909, 16.925], [2.735, 4.222, 11.364], [10.276, 5.306, 11.379], [9.611, 0.674, 14.25], [9.59, 3.838, 13.46], [5.445, 9.651, 17.206]]}, "run_times": ["melt and quench of 2 cells with the learned potential PET-MAD, 64 runs (164 atoms): 3,076 to 6,267 s each on 4 vCPUs (AMD EPYC).", "r²SCAN relaxation, 128 runs (164 atoms): 103 to 547 s each on 16 vCPUs (AMD EPYC, Intel Xeon).", "HSE06 single point, 4 runs (164 atoms): 415 to 1,285 s each on 16 vCPUs (AMD EPYC, Intel Xeon)."]}